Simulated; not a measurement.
{"formula": "SrCuNpO5", "space_group": "P-1", "property": "magnetic ground state among collinear orders", "method": {"name": "r²SCAN", "program": "dft", "known_error": "On compounds of Ce, Yb and the actinides in our tests, it told rightly whether a magnet has a net moment or is an antiferromagnet in 29 of 41, and gave moments to 30 of 43 that have no magnetic order."}, "notes": ["The moments are spins alone, and a site's is that within a sphere whose radius is about 0.4 of its atom's shortest bond.", "A label such as Np2 counts that element's sites, in the structure's order.", "The values with spin–orbit coupling rest on a further run, with no atom moved and the spins started along c. All the others leave it out. A small change in an actinide's spin doesn't show that the coupling matters little.", "A partly filled 5f shell has several states in r²SCAN, and a calculation can end in one that is up to 0.1 eV per atom above the lowest, with another gap and another ranking of the magnetic orders. An order of the 5f electrons can distort a crystal far more here than it really does: in our tests it strained a cubic one by 3.5%.", "The moments on neptunium are the spins alone, without the orbital moment, which opposes the spin and is usually as large or larger. The real moments on neptunium, and their order, may be quite different, or they may vanish.", "r²SCAN puts the filled 5f levels of neptunium too high and the empty ones too low, so the real gap may be much wider than r²SCAN's, as it was by 1.5 to 2 eV in our tests of three dioxides."], "caution": "Some of these results are doubtful; see the notes after them.", "values": {"magnetic_order": "ferrimagnetic", "net_moment_μB_per_formula_unit": 0.0, "site_moments_μB": {"Cu": 0.59, "Np2": -1.01, "Np1": -0.89, "O2": 0.08, "O1": 0.18, "O3": 0.13, "O4": 0.12, "O5": 0.05}, "with_spin_orbit": {"sizes_of_spin_moments_μB": {"Cu": 0.58, "Np": {"from": 0.81, "to": 0.93}, "O": {"from": 0.04, "to": 0.17}}}, "without_it_on_the_same_k_points": {"sizes_of_spin_moments_μB": {"Cu": 0.59, "Np": {"from": 0.89, "to": 1.01}, "O": {"from": 0.05, "to": 0.18}}}}, "structure": {"cell": {"a": 5.815, "b": 6.238, "c": 7.761, "alpha": 109.72, "beta": 94.61, "gamma": 111.81}, "sites": [["Sr", "2i", 0.3552, 0.6913, 0.1889], ["Cu", "2i", 0.2381, 0.6362, 0.6736], ["Np", "1a", 0, 0, 0], ["Np", "1b", 0, 0, 0.5], ["O", "2i", 0.0774, 0.6802, 0.8747], ["O", "2i", 0.1434, 0.9846, 0.2642], ["O", "2i", 0.2624, 0.8727, 0.5779], ["O", "2i", 0.2851, 0.3525, 0.6428], ["O", "2i", 0.3283, 0.2344, 0.0149]], "relaxed_in": "r²SCAN", "starting_structure": "a calculated one from the Alexandria database"}, "ground_state": {"method": "r²SCAN", "program": "dft", "energy_above_hull_meV_per_atom": 98}, "notes_on_the_results": {"notes": ["By their coarse meshes of k-points, the list's energies can be several meV off.", "The crystal's relaxation moved far from the starting structure.", "The crystal's relaxation began in space group C2/c with 16 atoms in the primitive cell, and didn't keep that symmetry.", "Spins are parallel out to 3.17 Å, and opposed in all of the Cu–Np2 pairs at 3.39 Å and in all of the Cu–Np1 pairs at 3.54 Å.", "This is the lowest state found from 19 collinear starts. The list's distances and energies, per Cu or Np atom, are from rougher runs with fewer k-points, on one structure from earlier in the search, far from the final one. With the two compared states relaxed and with the full k-points, this state lies 55 meV per Cu or Np atom below parallel spins. The order that is lowest in the list ends 45 meV per Cu or Np atom above this one. The list leaves out further states, from −4.6 up.", "This order ends lower than in the list, after a relaxation that strains the crystal by up to 9.0% and shifts atoms by up to 0.58 Å.", "A start with parallel spins that is relaxed from this order's structure ends 5.0 meV per Cu or Np atom above it. So the larger difference holds a change of structure, and isn't only a coupling of the spins.", "This order would keep the crystal's symmetry, but gains by a distortion that changes it, to which another order led."]}}